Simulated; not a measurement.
{"formula": "La2AgTe4", "space_group": "P2_1/m", "property": "Bader charges", "method": {"name": "r²SCAN+rVV10, with Bader's analysis of the density", "program": "our DFT code", "known_error": "In our tests on over 100 crystals, our DFT code's and VASP's mean charges of an element differed by 0.01 e in the median, and by about 0.3 e at most, in perchlorates, where our DFT code's match a calculation with all the electrons."}, "notes": ["Sites are numbered by element in the order of the structure's list, and are given only where an element's atoms differ by 0.05 e or more.", "A Bader charge is not an oxidation state: in a salt it's usually smaller, and in an alloy it also counts how the atoms share the space.", "Our own script averages the atoms' charges, and gives any maximum of the density on a bond between two like atoms of a non-metal or metalloid to those atoms.", "Electrons between the atoms, as in an electride, count as an atom's unless the density has a maximum there.", "The values leave out spin–orbit coupling."], "values": {"mean_charges_e": {"Ag": 0.01, "La": 1.73, "Te": -0.87}, "charges_of_unlike_sites_e": {"Te1": -0.97, "Te2": -0.94, "Te3": -0.78}, "mean_basin_volumes_Å3": {"Ag": 20.9, "La": 23.5, "Te": 37.8}}, "structure": {"cell": {"a": 7.813, "b": 6.455, "c": 9.077, "beta": 106.76}, "sites": [["Ag", "2e", 0.2275, 0.25, 0.18], ["La", "2e", 0.7508, 0.25, 0.563], ["La", "2e", 0.7702, 0.25, 0.0683], ["Te", "2e", 0.0647, 0.25, 0.8758], ["Te", "2e", 0.0704, 0.25, 0.4073], ["Te", "4f", 0.477, 0.0104, 0.7476]], "relaxed_in": "r²SCAN+rVV10", "starting_structure": "a calculated one from the Alexandria database"}, "ground_state": {"method": "r²SCAN+rVV10", "program": "our DFT code", "energy_above_hull_meV_per_atom": 69, "magnetic_order": "none"}, "run_times": {"this_property": ["Our DFT code, r²SCAN+rVV10 single point with Bader charges (14 atoms, 200 k-points): 45 s on 16 vCPUs (Intel Xeon)."]}}